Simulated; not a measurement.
{"formula": "SmYO2S", "space_group": "P3m1", "property": "effective masses", "method": {"name": "r²SCAN without spin–orbit coupling or phonons, as the bare bands' conductivity masses, averaged over each edge's carriers at 300 K", "program": "Our DFT code and BoltzTraP2 26.3.1", "known_error": "We have no test with 4f electrons in the core, and in our tests against HSE06 with spin–orbit coupling, r²SCAN's mean masses were 8% off for the electrons of 12 semiconductors and 13% off for the holes of nine, which were mostly too light."}, "notes": ["A carrier's mass is the harmonic mean over directions.", "The distance to the next band is the least at one k-point, among the states within 0.1 eV of the edge.", "Real 4f levels, which are left out, can lie within the gap, and then take the place of a band edge.", "The remaining notes are on the crystal's structure and ground state.", "Sm is calculated as trivalent, with its 4f electrons held in the core, so their moment and levels are left out. Its PAW file is pslibrary's, regenerated with an added f projector that was set by agreement with VASP.", "Sm's empty 4f level may really lie below the conduction band, and narrow the gap.", "The gap in r²SCAN is usually too narrow, unless a real 4f level lies inside it."], "structure": {"cell": {"a": 3.848, "c": 6.667}, "sites": [["Sm", "1a", 0, 0, 0], ["Y", "1b", "1/3", "2/3", 0.4354], ["O", "1a", 0, 0, 0.3519], ["O", "1b", "1/3", "2/3", 0.0942], ["S", "1c", "2/3", "1/3", 0.7133]], "relaxed_in": "r²SCAN", "starting_structure": "a calculated one from the Open Quantum Materials Database"}, "values": {"electron_mass_mₑ": 0.68, "electron_masses_by_direction_mₑ": {"in the ab plane": 0.62, "along c": 0.85}, "electron_density_of_states_mass_mₑ": 1.1, "effective_density_of_conduction_states_at_300_K_per_cm3": 2.8e+19, "conduction_bottom_at": "K", "distance_to_the_next_conduction_band_eV": 2.16, "hole_mass_mₑ": 1.2, "hole_masses_by_direction_mₑ": {"in the ab plane": 0.87, "along c": 4.9}, "hole_density_of_states_mass_mₑ": 3.0, "effective_density_of_valence_states_at_300_K_per_cm3": 1.3e+20, "valence_top_at": "A", "distance_to_the_next_valence_band_eV": 0.0}, "ground_state": {"method": "r²SCAN", "program": "our DFT code", "energy_above_hull_meV_per_atom": 6, "magnetic_order_without_4f_moments": "none"}, "notes_on_the_results": {"notes": ["Two bands meet at the valence top, to within 5 meV."]}, "run_times": {"this_property": ["Our DFT code, r²SCAN single point with band energies, 5 runs (5 atoms, 144 k-points): from 9 s (bands at 84 k-points) to 22 s (bands at 320 k-points) on 4 vCPUs (Intel Xeon), summing to 70 s.", "BoltzTraP2, band interpolation and Boltzmann transport (5 atoms, 4 bands, 508 irreducible k-points): 9 s on 4 vCPUs (AMD EPYC).", "Together these used 5.3 vCPU-minutes."]}}